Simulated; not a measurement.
{"formula": "Na3SbS4", "space_group": "P-42_1c", "property": "the electronic and static permittivities, Born charges and optical vibrations at Γ", "method": {"name": "the dielectric response, starting from the crystal as relaxed in r²SCAN+rVV10", "program": "our DFT code", "run_in": "r²SCAN+rVV10", "as_run": ["Our DFT code calculated the response to a field by perturbation theory in r²SCAN, and the vibrations at Γ from displacements in r²SCAN+rVV10, for the relaxed crystal."], "by_quantity": ["birefringence: r²SCAN, of the electrons alone, at long wavelengths; in size", "electronic permittivity: r²SCAN", "refractive index: r²SCAN, of the electrons alone, at long wavelengths"], "in_general": "Perturbation theory gives the electronic permittivity and, except in most magnets, the Born charges. Where it can't take the ground state's functional, another stands in. Harmonic vibrations give the ions' part. Against measurements, r²SCAN's electronic permittivity was typically 5% off (HSE06's 2%), at worst 31% high or 66% low, and the top frequency 3%. Across 120 crystals, r²SCAN's static permittivity was typically 4% off below 20, and 21% above. Our DFT code gives the electrons' response and force constants. A repeat uses VASP. Our own scripts take slopes where runs give only forces or Berry phases, impose symmetry and sum rules, find the modes, and apply Gonze and Lee's formulas."}, "notes": ["Our DFT code calculated the response to a field by perturbation theory in r²SCAN, and the vibrations at Γ from displacements in r²SCAN+rVV10, for the relaxed crystal."], "values": {"electronic_permittivity": "4.39 (in r²SCAN)", "static_permittivity": 11.3, "refractive_index": "2.095 (in r²SCAN)", "birefringence": "0.016 (in r²SCAN)", "lowest_optical_vibration_at_Γ_in_cm⁻¹": 33, "highest_vibration_at_Γ_without_the_longitudinal_shift_in_cm⁻¹": 393, "highest_vibration_at_Γ_with_the_longitudinal_shift_in_cm⁻¹": 404}, "structure": {"cell": {"a": 7.068, "c": 7.271}, "sites": [["Na", "2a", 0, 0, 0], ["Na", "4d", 0, 0.5, 0.0714], ["Sb", "2b", 0, 0, 0.5], ["S", "8e", 0.1725, 0.2117, 0.3175]], "relaxed_in": "r²SCAN+rVV10", "starting_structure": "a measured one from the Crystallography Open Database"}, "notes_on_the_results": {"notes": ["Electronic permittivity ε∞, with the ions held: 4.41 in the plane of a and b and 4.34 along c, with a mean of 4.39. Well below the gap and above the vibrations, the mean gives a refractive index of 2.095, and the birefringence is 0.016, with the lower index for a field along c.", "Born charges in e, as means over directions: Na1 +1.26, Na2 +1.18, Sb +3.11, S −1.68 (principal values −2.16, −1.47 and −1.42).", "Static permittivity, with the ions free and the cell held: 11.9 in the plane of a and b and 10.3 along c, with a mean of 11.3. Of the 6.94 that the ions add to the mean, 2.63 comes from the vibration at 66 cm⁻¹ (kinetic energy 82% Na), 1.37 from that at 203 cm⁻¹ (53% S and 42% Na) and 0.72 from that at 165 cm⁻¹ (77% S and 17% Sb). The polar vibrations' mean frequency, weighted by what each adds and taken over inverse squares, is 90 cm⁻¹.", "Optical vibrations at Γ, without the longitudinal shift, run from 33 to 393 cm⁻¹, and number 45. The lowest one's kinetic energy is 59% Na and 38% S, and the highest one's 72% S and 26% Sb. With the field that a long polar wave brings, the highest frequency in any direction is 404 cm⁻¹."]}, "run_times": {"this_calculation": ["Our DFT code, r²SCAN+rVV10 finite-difference Γ-point phonons with their ground state (16 atoms, 48 k-points): 72 s on 16 vCPUs (AMD EPYC).", "Our DFT code, r²SCAN DFPT permittivity and Born charges with their ground state (16 atoms, 48 k-points, further k-points of its own for the field's response): 23 s on 16 vCPUs (Intel Xeon).", "Together these used 25 vCPU-minutes."]}}